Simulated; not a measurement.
{"formula": "C14H8Ag2N8", "space_group": "P-1", "property": "band gap", "method": {"name": "HSE06, without phonons or spin–orbit coupling, but for the values that name the coupling", "program": "dft", "known_error": "In our tests on 80 compounds of Cu or Ag, HSE06 missed the measured gap by 0.35 eV on average, and was usually too narrow."}, "notes": ["Coordinates of k are in the reciprocal axes of the conventional cell."], "structure": {"cell": {"a": 5.914, "b": 7.44, "c": 8.014, "alpha": 87.75, "beta": 84.53, "gamma": 80.66}, "sites": [["Ag", "2i", 0.1743, 0.1005, 0.3969], ["C", "2i", 0.0232, 0.4583, 0.9171], ["C", "2i", 0.0976, 0.6197, 0.3455], ["C", "2i", 0.1453, 0.5285, 0.1959], ["C", "2i", 0.2389, 0.3605, 0.8654], ["C", "2i", 0.2744, 0.2762, 0.7126], ["C", "2i", 0.2606, 0.9132, 0.0288], ["C", "2i", 0.3188, 0.8368, 0.7489], ["N", "2i", 0.108, 0.282, 0.609], ["N", "2i", 0.222, 0.9946, 0.153], ["N", "2i", 0.3358, 0.849, 0.6017], ["N", "2i", 0.3098, 0.8015, 0.9075], ["H", "2i", 0.2281, 0.6172, 0.4321], ["H", "2i", 0.3161, 0.4525, 0.1681], ["H", "2i", 0.3797, 0.3458, 0.944], ["H", "2i", 0.4401, 0.199, 0.6706]], "relaxed_in": "r²SCAN+rVV10", "starting_structure": "a measured one from the Crystallography Open Database"}, "values": {"band_gap_eV": 2.96, "gap_type": "direct", "valence_top_at": "zone-boundary point k = (0.5, 0.5, 0)", "conduction_bottom_at": "zone-boundary point k = (0.5, 0.5, 0)", "least_direct_gap_eV": 2.96, "band_gap_with_spin_orbit_eV": 2.94}, "ground_state": {"method": "r²SCAN+rVV10", "program": "dft", "energy_above_hull_meV_per_atom": 308, "band_gap_eV": 1.92, "magnetic_order": "none"}, "notes_on_the_results": {"notes": ["The valence bands are as high at the zone-boundary point k = (0.5, 0, 0), to within 0.01 eV.", "The gap with spin–orbit coupling is HSE06's, less the 0.02 eV that the coupling takes from the gap in r²SCAN on this structure.", "The remaining notes are on the crystal's structure and ground state.", "Its volume ends 8% smaller than in the measured structure from which it began. The calculation leaves out thermal and zero-point expansion."]}, "run_times": {"this_property": ["HSE06 single point with band energies (32 atoms, 36 k-points, bands at 6 k-points): 40 s on 16 vCPUs (AMD EPYC).", "r²SCAN single point, 2 runs (32 atoms): 6 s (36 k-points) and 11 s (120 k-points) on 16 vCPUs (AMD EPYC).", "r²SCAN single point with band energies, 2 runs (32 atoms, 36 k-points): 14 s (bands at 59 k-points) and 18 s (bands at 112 k-points) on 16 vCPUs (AMD EPYC).", "r²SCAN+SOC single point with band energies (32 atoms, 36 k-points, with a search for the band edges over many further k-points): 21 s on 16 vCPUs (AMD EPYC).", "Together these used 29 vCPU-minutes.", "Of these, the runs added for a study of the band edges with spin–orbit coupling (methods run: r²SCAN, r²SCAN+SOC) used 19 vCPU-minutes.", "A calculation may also rest on runs that weren't added for it."]}}